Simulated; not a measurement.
{"what": "The passage of one Cu atom through monolayer h-BN with a divacancy.", "series": ["Metals through monolayer h-BN with a divacancy (the metal changes)", "Cu through openings in monolayer h-BN (the opening changes)", "Cu through sheets with a divacancy (the sheet changes)"], "method": "Plane-wave PAW DFT in our DFT code, with a smooth cutoff about 510 eV, Gaussian smearing of 0.01 eV, a dipole correction and a search for lower electronic states at each minimum and top. Structures, and every value that names no other method, are from r²SCAN+rVV10 on Γ alone, at its own lattice constant. The values of HSE06+rVV10, rev-vdW-DF2, RPBE are single points at those structures, and not their own minima or saddles. HSE06's rVV10 has our DFT code's own fitted damping. RPBE has no dispersion. The periodic cell is neutral, with one guest, and the sheet free-standing, with no substrate, metal film or field. Energies are static, with no zero-point or thermal terms, and with collinear spin and no spin–orbit coupling.", "search": "The learned potential PET-MAD-S 1.6 proposed the structures: it dropped the atom on up to ten spots of each face (or of one, where they're alike) and put it at 16 random places in the sheet, all within 2.5 Å of the defect's middle. The minima and tops given here were then relaxed in r²SCAN+rVV10, with every atom free and the cell fixed, the tops by a climbing elastic band. The atom was also dropped into the widest channel in r²SCAN+rVV10 itself. The path is the lowest over all those hops, which may be joined through copies by symmetry. Hops that looked far lower than the highest weren't climbed. No path was tried on which the atom stays behind in place of one of the sheet's, so a lower route may exist.", "lab_check": "The barriers are unchecked, as we found no measured one for a metal's passage through a known opening. Against related measurements, mostly on supported sheets or bulk crystals, r²SCAN+rVV10 missed two of our marks. Taking a top under the free atom's energy plus 0.3 eV as passable, it gave 4 of 5 reported outcomes (3 of them inferred with DFT's help), but not the only one that was blocked, Au at bilayer silica. For K on graphene it gave a binding 46% (0.46 eV) stronger, and a height just over 7% lower, than those on graphite, against marks of 25% and 7%. It met our marks on 6 bond lengths in graphene's holes (1.2% off on average; 4 are EXAFS fits of N-doped carbon powders) and on adatoms' sites and magnetism (5 of 6 right, but not Co's site).", "known_errors": "The search can miss a lower path or minimum. A second one, with other random starts and twice the effort, moved 5 of 58 random cases' barriers by over 0.1 eV: one down by 0.4 eV (53%), and four up by 8 to 14%. Another learned potential led DFT to a barrier over 0.1 eV lower in 2 of 27 (by 4 to 5%), and to such a deeper minimum in 1 of 28 (by 7% of its binding). Cells about twice as large moved 10 barriers by 0.05 eV on average (1.5% of their mean, but 45% of the smallest), and their binding energies by up to 7%, though the cases that depend most on the k-mesh weren't among them. In 4 cases VASP, on the same structures, differed by up to 0.02 eV in the barrier (at most 8%) and up to 0.13 eV in the binding energy (29% of that one).", "definitions": "A minimum counts if the guest has pulled none of the sheet's atoms from its place and lies within 3.3 Å of the defect's axis, or else only where no other was found. A landing is the lowest such one that an atom dropped from that side relaxed into, which can lie within the sheet, or at which the proposed paths stopped at over 0.5 Å from the middle on that side, if the way from there has the same top. A barrier is the path's top over that landing, so it leaves out the energy to get away again afterwards. The binding energy is the free atom's and the empty sheet's, less that of the deepest minimum that counts, which needn't lie on the path. A height is over the sheet's middle plane, as that lies about the atom. The solid metal is fcc Cu.", "empty_sheet": {"cell": "B35N35", "unstrained_lattice_constant_A": 2.499, "faces_are_alike": true, "widest_straight_channel_radius_to_the_nuclei_A": 1.9, "buckling_A": 0.02, "cell_moment_muB": {"r²SCAN+rVV10": 0.0, "HSE06+rVV10": 0.0, "rev-vdW-DF2": 0.0, "RPBE": 0.0}, "highest_filled_and_lowest_empty_level_from_the_upper_vacuum_eV": {"r²SCAN+rVV10": [-6.04, -4.43], "HSE06+rVV10": [-6.59, -4.02]}, "about": "This is the lowest form that was found from starts near the plain cut. One whose atoms have hopped to other sites could be lower.", "largest_move_as_the_opening_relaxed_A": 0.24}, "free_atom_moment_muB": {"r²SCAN+rVV10": 1.0, "HSE06+rVV10": 1.0, "rev-vdW-DF2": 1.0, "RPBE": 1.0}, "outcome": "From above the atom relaxes as far as it does from below, so no barrier was found on the way in. What holds it back is the depth of its minimum. In r²SCAN+rVV10 the opening holds the atom 6.2 eV more tightly than the perfect sheet does, so getting away costs more than passing.", "energies": {"barrier_from_above_eV": {"r²SCAN+rVV10": 0.0}, "binding_energy_eV": {"r²SCAN+rVV10": 6.8, "HSE06+rVV10": 6.26, "rev-vdW-DF2": 6.14, "RPBE": 5.35}, "deepest_minimum_over_the_solid_metal_eV": {"r²SCAN+rVV10": -2.66}, "deepest_minimum_over_an_adatom_on_the_perfect_sheet_eV": {"r²SCAN+rVV10": -6.22, "HSE06+rVV10": -6.01, "rev-vdW-DF2": -5.8, "RPBE": -5.47}}, "agreement": {"binding_energy": "The 4 functionals span 1.45 eV (21% of r²SCAN+rVV10's value), and agree on the sign."}, "landing_from_above": {"height_A": -0.04, "nearest_neighbours_A": {"N": [1.86, 1.86], "B": [2.05, 2.05]}, "guest_hirshfeld_moment_muB": 0.29, "guest_bader_charge_e": 0.53, "largest_move_of_a_sheet_atom_A": 0.25, "cell_moment_muB": {"r²SCAN+rVV10": 1.0, "HSE06+rVV10": 1.0, "rev-vdW-DF2": 1.0, "RPBE": 1.0}, "highest_filled_and_lowest_empty_level_from_the_upper_vacuum_eV": {"r²SCAN+rVV10": [-5.85, -4.94], "HSE06+rVV10": [-6.44, -4.58]}}, "structures": {"about": "Cartesian positions in Å, from r²SCAN+rVV10, of the guest and of 24 of the sheet's atoms about its way.", "cell": [[14.996, 0.0, 0.0], [-7.498, 12.987, 0.0], [0.0, 0.0, 14.0]], "empty": ["B -1.95 2.53 0.00", "N -0.71 1.88 0.00", "N -1.90 3.98 0.00", "B 1.90 -3.95 0.00", "B 0.79 -1.63 0.00", "N 1.93 -2.51 0.00", "B 1.81 0.13 0.00", "N 3.14 -0.41 0.00", "B 0.60 2.41 0.00", "N 1.81 1.63 0.00", "B -0.63 4.66 0.00", "N 0.61 3.90 0.00", "B 3.19 -1.84 0.00", "B 4.37 0.33 0.00", "B 3.07 2.43 0.00", "N -4.39 -0.34 0.00", "B -4.35 -1.78 0.00", "N -3.07 -2.48 0.00", "B -3.17 0.42 0.00", "N -1.98 -0.32 -0.01", "N -3.20 1.85 0.00", "B -0.57 -3.87 0.00", "B -1.79 -1.72 0.00", "N -0.51 -2.38 0.00"], "landing_from_above": ["Cu -0.14 0.08 -0.06", "B -1.87 2.52 -0.02", "N -0.61 1.87 -0.03", "N -1.87 3.98 -0.01", "B 1.87 -3.97 -0.01", "B 0.63 -1.82 -0.02", "N 1.87 -2.52 -0.02", "B 1.89 0.36 -0.02", "N 3.11 -0.36 -0.01", "B 0.62 2.55 -0.01", "N 1.88 1.80 0.00", "B -0.63 4.70 0.00", "N 0.63 3.99 0.01", "B 3.13 -1.81 -0.01", "B 4.38 0.37 0.00", "B 3.14 2.53 0.01", "N -4.38 -0.37 -0.02", "B -4.38 -1.81 -0.01", "N -3.14 -2.55 0.00", "B -3.11 0.36 -0.03", "N -1.93 -0.41 -0.04", "N -3.12 1.80 -0.03", "B -0.62 -3.98 0.00", "B -1.90 -1.81 -0.02", "N -0.62 -2.53 -0.01"]}, "run_times": ["relaxation with r²SCAN+rVV10 in our DFT code (2 atoms): 4 s on 8 vCPUs (AMD EPYC).", "starting structures, relaxed by the learned potential PET-MAD-S 1.6 (70 atoms): 67 s on 4 vCPUs (AMD EPYC).", "r²SCAN+rVV10 relaxations in our DFT code, with searches for lower electronic states, 22 runs (70 to 71 atoms): 45 to 178 s each on 16 vCPUs (AMD EPYC).", "a search for resting places and paths, by the learned potential PET-MAD-S 1.6 (71 atoms): 93 s on 8 vCPUs (Intel Xeon).", "single points in our DFT code, with searches for lower electronic states, by r²SCAN+rVV10, rev-vdW-DF2, RPBE, 3 runs (1 to 71 atoms): 37 to 104 s each on 16 vCPUs (AMD EPYC).", "HSE06+rVV10 single point in our DFT code, started from r²SCAN+rVV10's, with searches for lower electronic states, 3 runs (1 to 71 atoms): 18 to 27 s each on one H200.", "r²SCAN+rVV10 relaxation of the solid metal in our DFT code (1 atoms): 9 s on 8 vCPUs (AMD EPYC)."]}